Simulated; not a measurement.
{"formula": "Ba4Pt5P5", "space_group": "Cmcm", "property": "relaxed structure and formation energy", "method": {"name": "r²SCAN", "program": "our DFT code", "known_error": "On compounds other than oxides and halides in our tests, it missed measured formation enthalpies by 0.06 eV per atom and volumes by 1.6% on average. Its competing phases and elements may have used any of our builds. Put on one zero, their energies agreed within 0.13 meV per atom in nine of ten, but about one magnetic run in fifty ended in another state."}, "notes": ["A learned potential took the relaxation's first steps, and DFT finished it. No distortion of lower symmetry was looked for, except any that an order of spins or orbitals brings, so the crystal may be unstable against one.", "The values with spin–orbit coupling rest on a further run, with no atom moved. All the others leave it out. In our tests on six compounds, our DFT code and VASP differed by 0.01 eV per atom on average in the coupling's effect on the formation energy.", "The hull is built from a list of measured and predicted phases of these elements, in the same method. Most of those were relaxed by a learned potential and then loosely by DFT, which in a few left the potential's cell as it was.", "In our tests the cohesive energies of 22 transition metals missed by 0.4 eV per atom on average, and a compound carries its elements' errors in proportion.", "The states at the Fermi level are averaged over about 0.1 eV.", "A label such as Ba1 counts that element's sites, in the structure's order.", "The formation energy is relative to bcc Ba, fcc Pt and black P (measured enthalpies usually start from red P or else from white P, which lies higher).", "Our list of phases has no other structure of this formula, so none was compared."], "structure": {"cell": {"a": 4.193, "b": 31.746, "c": 9.313}, "sites": [["Ba", "8f", 0, 0.1931, 0.0043], ["Ba", "8f", 0, 0.4214, -0.0016], ["Pt", "4a", 0, 0, 0], ["Pt", "4c", 0, 0.1173, 0.25], ["Pt", "4c", 0, 0.4995, 0.25], ["Pt", "4c", 0, 0.734, 0.25], ["Pt", "4c", 0, 0.8812, 0.25], ["P", "4c", 0, 0.0417, 0.25], ["P", "4c", 0, 0.2701, 0.25], ["P", "4c", 0, 0.3451, 0.25], ["P", "4c", 0, 0.6563, 0.25], ["P", "4c", 0, 0.957, 0.25]], "relaxed_in": "r²SCAN", "before_relaxation": {"source": "a guess, made by putting other elements into a known structure and scaling its cell", "space_group": "Cmcm", "cell": {"a": 4.311, "b": 32.38, "c": 8.855}, "sites": [["Ba", "8f", 0, 0.1937, 0.0036], ["Ba", "8f", 0, 0.4205, 0], ["Pt", "4a", 0, 0, 0], ["Pt", "4c", 0, 0.1182, 0.25], ["Pt", "4c", 0, 0.5002, 0.25], ["Pt", "4c", 0, 0.7332, 0.25], ["Pt", "4c", 0, 0.8803, 0.25], ["P", "4c", 0, 0.0422, 0.25], ["P", "4c", 0, 0.2712, 0.25], ["P", "4c", 0, 0.3431, 0.25], ["P", "4c", 0, 0.6556, 0.25], ["P", "4c", 0, 0.9568, 0.25]]}}, "values": {"formation_energy_eV_per_atom": -1.059, "energy_above_hull_meV_per_atom": 123, "cohesive_energy_eV_per_atom": 4.88, "band_gap_eV": 0.0, "states_at_fermi_level_per_eV_per_atom": 0.36, "unenhanced_sommerfeld_coefficient_mJ_per_K2_per_mol_of_atoms": 0.84, "density_g_per_cm3": 9.0, "volume_Å3_per_atom": 22.13, "magnetic_order": "none", "formation_energy_with_spin_orbit_eV_per_atom": -1.033, "band_gap_with_spin_orbit_eV": 0.0, "states_at_fermi_level_with_spin_orbit_per_eV_per_atom": 0.36, "dimensions_of_bonding": 3, "is_polar": false, "nearest_neighbours_Å": {"P–P": 2.38, "Pt–P": 2.39, "Ba–Pt": 3.26}, "neighbours": {"Ba1": "5 Pt at 3.31 to 3.36 Å and 7 P at 3.32 to 3.39 Å", "Ba2": "8 Pt at 3.26 to 3.41 Å and 6 P (4 at 3.34, 1 at 3.37 and 1 at 3.38 Å) [BaP₆ trigonal prism]", "Pt1": "4 P (2 at 2.68 and 2 at 2.70 Å), 4 Pt at 3.13 Å and 4 Ba at 3.26 Å", "Pt2 and Pt4": "3 P at 2.39 to 2.47 Å and 6 Ba at 3.31 to 3.36 Å [PtP₃ trigonal plane]", "Pt3": "4 P at 2.49 Å, 4 Pt at 3.13 Å and 4 Ba at 3.41 Å", "Pt5": "3 P (2 at 2.39 and 1 at 2.41 Å) and 6 Ba (2 at 3.34 and 4 at 3.39 Å) [PtP₃ trigonal plane]", "P1 and P5": "5 Pt at 2.40 to 2.70 Å, 1 P at 2.69 Å and 4 Ba at 3.34 Å", "P2 and P3": "1 P at 2.38 Å, 2 Pt at 2.39 Å and 6 Ba at 3.35 to 3.39 Å", "P4": "3 Pt (2 at 2.43 and 1 at 2.47 Å) and 6 Ba (4 at 3.32 and 2 at 3.38 Å)"}, "lowest_mixture_of_other_formulas": [{"formula": "BaPtP", "space_group": "P2_13", "share_of_atoms": 0.714, "formation_energy_eV_per_atom": -1.257, "structure_is_from": "the Materials Project"}, {"formula": "BaPt3P2", "space_group": "C2/m", "share_of_atoms": 0.143, "formation_energy_eV_per_atom": -0.947, "structure_is_from": "Alexandria"}, {"formula": "BaPt2P3", "space_group": "P2_1/c", "share_of_atoms": 0.143, "formation_energy_eV_per_atom": -1.045, "structure_is_from": "the Materials Project"}], "energy_above_that_mixture_meV_per_atom": 123}, "notes_on_the_results": {"notes": ["Through its 7 P, Ba1 shares faces with 4 Ba, edges with 6 Ba and 5 Pt, and corners with 10 Ba and 6 Pt. Through its 6 P, Ba2 shares faces with 2 Ba, edges with 4 Ba and 8 Pt, and corners with 8 Ba (Ba–P–Ba 137 to 140°) and 9 Pt. Through its 3 to 4 P, each Pt shares edges with 4 to 6 Ba and 0 to 6 Pt, and corners with 4 to 8 Ba and 4 to 8 Pt (Pt–P–Pt 119 to 123°).", "No lower state came from starting with parallel or opposed spins."]}, "run_times": {"relaxation_and_ground_state": ["The learned potential PET-MAD, first guess at the structure, which DFT may not use (28 atoms): 11 s on 4 vCPUs (AMD EPYC).", "Our DFT code, r²SCAN single point, 17 runs: from 14 s (28 atoms, 60 k-points, spin-polarised, light settings) to 84 s (56 atoms, 40 k-points, spin-polarised, light settings) on 16 vCPUs, summing to 10 min.", "Our DFT code, r²SCAN relaxation (28 atoms, 80 k-points, 5 steps): 42 s on 16 vCPUs (Intel Xeon).", "Our DFT code, r²SCAN single point with band energies (28 atoms, 80 k-points, bands at 98 k-points): 73 s on 16 vCPUs (Intel Xeon).", "Our DFT code, r²SCAN single point with density of states (28 atoms, 80 k-points, 640-point k-mesh for the density of states): 39 s on 16 vCPUs (Intel Xeon).", "Our DFT code, r²SCAN+SOC single point with density of states (28 atoms, 80 k-points, 640-point k-mesh for the density of states): 5.4 min on 16 vCPUs (Intel Xeon).", "Together these used 4.8 vCPU-hours."]}}